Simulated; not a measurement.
{"title": "Al(CH₃)₃(g) → Al(CH₃)₂* + CH₃*, at an adatom and the nearest rest atom (bare Ga and bare N) on GaN(000-1)-2×2 with Ga adatoms", "sort": "dissociative adsorption", "process": "epitaxy on GaN from the vapour, or its doping, pretreatment or contamination", "equation": "Al(CH₃)₃(g) → Al(CH₃)₂* + CH₃*", "surface": "GaN(000-1)-2×2 with Ga adatoms: the face that ends in N, with one adatom over a hollow and one rest atom in each 2×2 unit. It is clean. The site is an adatom and the nearest rest atom (Ga and N), which are bare. In the equation, * marks a group on the surface.", "molecules": ["trimethylaluminium"], "series": [{"series": "dissociative adsorption, as the face changes (reaction: Al(CH₃)₃(g) → Al(CH₃)₂* + CH₃*; crystal: GaN; cover of the other sites: none)", "what_changes": "the face", "here": "(000-1)-2×2 with metal adatoms, at an adatom and the nearest rest atom (bare Ga and bare N)"}, {"series": "dissociative adsorption, as the reaction changes (crystal: GaN; face: (000-1)-2×2 with metal adatoms; cover of the other sites: none; at an adatom and the nearest rest atom (bare Ga and bare N))", "what_changes": "the reaction", "here": "Al(CH₃)₃(g) → Al(CH₃)₂* + CH₃*"}, {"series": "dissociative adsorption, as the crystal changes (reaction: Al(CH₃)₃(g) → Al(CH₃)₂* + CH₃*; face: (000-1)-2×2 with metal adatoms; cover of the other sites: none; site: an adatom and the nearest rest atom)", "what_changes": "the crystal", "here": "GaN, at an adatom and the nearest rest atom (bare Ga and bare N)"}], "method": {"slab": "The slab has 8 atomic layers, and was built at the bulk's r²SCAN+rVV10 lattice constants. Its lowest two layers are held, as is the underside's ending of H on three dangling bonds in four and NH₃ on the fourth. The top's reconstruction and cover were chosen, and weren't tested against others. For this record DFT relaxed all but the 45 held atoms of the slab's 120 (Ga₅₁N₅₁H₁₈), in a periodic cell of 11.01 by 11.01 Å at 120° (1.05 nm²) that is 27.5 Å high.", "dft": "Plane-wave PAW DFT in our DFT code, with a cutoff of 510 eV (around which the plane waves fade out), a 2×2 mesh of k-points shifted from Γ by 0.5 and 0.5 of a step, Gaussian smearing of 0.02 eV and a dipole correction. Each gas is one molecule in a box, at the same cutoff. Structures were converged on r²SCAN+rVV10's own forces, to 0.03 eV/Å unless a doubt says otherwise, by our optimiser, in which a learned potential only chooses the next point. Each energy is then a single point with a search for lower electronic states, magnetic ones included. The values in HSE06-D3(BJ), rev-vdW-DF2, RPBE and ωB97M-V are such single points on r²SCAN+rVV10's structures, and not those methods' own minima or saddles. RPBE has no dispersion term, so can put a state that dispersion binds, as it does a large adsorbed molecule, far too high.", "search": "Paths were searched with the potential PET-MAD (PET-MAD-S 1.6, learned from r²SCAN without spin), with D3(BJ) added. From 2 choices of reacting atoms it relaxed 112 poses with the bonds half made, tried to climb from 16 of them to saddles, and drove the bonds from 10 other starts, and found 14 paths, repeats included. The choices were of these sorts: Al(CH₃)₂ goes to the Ga adatom and CH₃ to the N rest atom; Al(CH₃)₂ goes to the N rest atom and CH₃ to the Ga adatom. 2 of the lowest paths were then tried in DFT. The record gives one that runs downhill from the gas if there is one, and otherwise the lowest, preferring those without side reactions. Each saddle has a negative curvature in DFT, and was followed down on both sides. A lower path, or another reaction altogether, may exist. Any barrier between the gas and the path's start wasn't searched for in DFT.", "zero_point_terms": "They are harmonic, from the vibrations of 15 atoms at and around the reacting bonds, with all the others held. Each is for r²SCAN+rVV10's own states, and needn't suit a method whose value is between others. None is given for a value whose free molecule isn't wholly among those atoms.", "warnings": "The optimiser's points go through the program's interface for dynamics, which can warn of a trajectory's energy whenever the search jumps to an unrelated structure. A real change of electronic state at a given structure shows against its single point, and is then listed as a doubt."}, "known_errors": ["This sort of step missed our check against measurements. Against 3 measured activation energies of hydrides' and HCl's sticking on Si(001) and Ge(001), with zero-point terms added and the lowest of our mechanisms for each, r²SCAN+rVV10 was off by 0.33 eV on average (98% of their mean size), and too low in each. On the same structures the error was 0.26 eV (77%) in HSE06-D3(BJ), 0.21 eV (62%) in rev-vdW-DF2, 0.19 eV (57%) in RPBE. An apparent activation energy of sticking is only a rough measure of the saddle's energy from the gas.", "In 94 random steps of this kind, a second search with two to four times the tries found a path more than 0.1 eV lower, or one with no barrier, in 6, where barriers averaged 1.0 eV. Six slower ones hadn't ended, and neither search can find a mechanism that wasn't among its routes.", "On our structures, mostly of non-metals, VASP's single points repeated 133 of r²SCAN+rVV10's barriers to 0.008 eV on average (1% of their mean size), and 159 reaction energies to 0.012 eV (1%). A finer k-mesh moved such values by under 0.01 eV on average (under 1%), and by 0.17 eV at most.", "Energies are electronic ones, extrapolated to no smearing, with no zero-point, thermal or entropy terms and no spin–orbit coupling. They hold for this slab and coverage, and the slab's size wasn't varied for this case."], "doubts": ["Some of these results are doubtful; see the notes after them."], "reacting_bonds": {"site_and_mechanism": "Al(CH₃)₂ goes to the N rest atom and CH₃ to the Ga adatom", "bonds_to_form": ["Al121–N4", "C122–Ga119"], "bonds_to_break": ["Al121–C122"]}, "outcome": "One saddle was found on the path.", "values": [{"quantity": "barrier", "definition": "The energy of the saddle less that of the path's start.", "eV": {"r²SCAN+rVV10": 0.01, "HSE06-D3(BJ)": 0.01, "rev-vdW-DF2": 0.02, "RPBE": 0.03, "ωB97M-V": 0.01}, "agreement": "The slab's 4 methods with dispersion span 0.01 eV.", "zero_point_term_to_add_eV": {"r²SCAN+rVV10": 0.0}}, {"quantity": "saddle's energy from the gas", "definition": "The energy of the saddle less that of the reactants apart. It's negative where the saddle lies below the gas's level.", "eV": {"r²SCAN+rVV10": -2.86, "HSE06-D3(BJ)": -3.16, "rev-vdW-DF2": -2.35, "RPBE": -1.18, "ωB97M-V": -3.08}, "agreement": "The slab's 4 methods with dispersion agree on the sign, and span 0.81 eV, or 28% of r²SCAN+rVV10's value. RPBE, without dispersion, has the same sign as r²SCAN+rVV10."}, {"quantity": "reverse barrier", "definition": "The energy of the saddle less that of the path's end.", "eV": {"r²SCAN+rVV10": 1.02, "HSE06-D3(BJ)": 1.04, "rev-vdW-DF2": 1.12, "RPBE": 1.33, "ωB97M-V": 1.18}, "agreement": "The slab's 4 methods with dispersion span 0.16 eV, or 16% of r²SCAN+rVV10's value.", "zero_point_term_to_add_eV": {"r²SCAN+rVV10": -0.04}}, {"quantity": "adsorption energy", "definition": "The energy of the path's start less that of the reactants apart. It's negative where the gas binds, before it reacts. Only places near the reacting sites were searched.", "eV": {"r²SCAN+rVV10": -2.87, "HSE06-D3(BJ)": -3.17, "rev-vdW-DF2": -2.37, "RPBE": -1.21, "ωB97M-V": -3.09}, "agreement": "The slab's 4 methods with dispersion agree on the sign, and span 0.80 eV, or 28% of r²SCAN+rVV10's value. RPBE, without dispersion, has the same sign as r²SCAN+rVV10."}, {"quantity": "reaction energy", "definition": "The energy of the path's end less that of the reactants apart. It's negative where the step releases energy. The product is the minimum in which this path ends, and may not be the lowest.", "eV": {"r²SCAN+rVV10": -3.87, "HSE06-D3(BJ)": -4.2, "rev-vdW-DF2": -3.47, "RPBE": -2.51, "ωB97M-V": -4.26}, "agreement": "The slab's 4 methods with dispersion agree on the sign, and span 0.79 eV, or 20% of r²SCAN+rVV10's value. RPBE, without dispersion, has the same sign as r²SCAN+rVV10."}], "rate_constants": {"about": "log₁₀ of rates in s⁻¹ over one saddle at one site, by harmonic transition-state theory. Each takes its method's energies, and r²SCAN+rVV10's quantum vibrations of the atoms that the zero-point terms cover, with those under 50 cm⁻¹ raised to that. The spread is that of the methods with dispersion. It isn't the whole error, since tunnelling, other paths, anharmonic motion and the other atoms' entropy are left out. None is given where a barrier is too low for the theory, or from a molecule that the method binds by under 3kT. They haven't been checked against measurements, and aren't rates of growth or etching.", "tables": [{"of": "Backwards from the path's end over the saddle.", "rates": [{"celsius": 700, "log10_per_second": {"r²SCAN+rVV10": 6.7, "HSE06-D3(BJ)": 6.5, "rev-vdW-DF2": 6.1, "RPBE": 5.1, "ωB97M-V": 5.8}, "spread_in_decades": 0.9}, {"celsius": 900, "log10_per_second": {"r²SCAN+rVV10": 7.5, "HSE06-D3(BJ)": 7.4, "rev-vdW-DF2": 7.1, "RPBE": 6.2, "ωB97M-V": 6.8}, "spread_in_decades": 0.7}, {"celsius": 1100, "log10_per_second": {"r²SCAN+rVV10": 8.2, "HSE06-D3(BJ)": 8.1, "rev-vdW-DF2": 7.8, "RPBE": 7.0, "ωB97M-V": 7.6}, "spread_in_decades": 0.6}]}]}, "states": {"about": "All of these are r²SCAN+rVV10's, unless a key names another method. An atom's number is its place in the cell, and a bonded neighbour is any atom within about 1.3 times the sum of the covalent radii, which at a saddle can be a mere contact. Energies count from the surface before the step, with any arriving gas far away. An imaginary wavenumber is from DFT's curvature along a direction that the optimiser's model gave, so its size is a lower limit. Stiff vibrations are the harmonic ones above 1300 cm⁻¹, of the atoms around the reacting bonds alone. A slab's gap and edges are those of the whole thin slab at its k-points, surface states and underside included, so they aren't the material's own. Those points omit Γ, so they can overstate even the slab's gap, and serve only to compare states. Where a molecule has no bound empty level, its LUMO is a state of its box. The dipole is the whole cell's, and is positive where its positive end is on top.", "in_order": [{"state": "the surface before the step", "is": "a minimum", "bonded_neighbours_Å": {"N4": "Ga16 1.85, Ga13 1.85, Ga18 1.85", "Ga119": "N5 1.95, N8 1.95, N10 1.95"}, "bader_charges_e": {"N4": -1.61, "Ga119": 1.39}, "gap_eV": {"r²SCAN+rVV10": 1.23, "HSE06-D3(BJ)": 1.93}, "band_edges_from_the_vacuum_eV": {"r²SCAN+rVV10": {"highest_filled": -5.01, "lowest_empty": -3.78}, "HSE06-D3(BJ)": {"highest_filled": -5.23, "lowest_empty": -3.3}}, "dipole_e_Å": -0.21}, {"state": "the arriving gas", "is": "a molecule of AlC₃H₉", "lengths_Å": {"Al121–C122": 1.95}, "stiff_vibrations_per_cm": [1443, 1447, 3010, 3071, 3097], "bonded_neighbours_Å": {"Al121": "C130 1.95, C126 1.95, C122 1.95", "C122": "H124 1.09, H125 1.09, H123 1.10, Al121 1.95"}, "bader_charges_e": {"Al121": 2.35, "C122": -0.75}, "homo_lumo_gap_eV": {"r²SCAN+rVV10": 5.76, "HSE06-D3(BJ)": 6.41}}, {"state": "the path's start", "is": "a minimum", "energy_eV": -2.87, "lengths_Å": {"Al121–N4": 1.93, "C122–Ga119": 2.55, "Al121–C122": 2.03}, "stiff_vibrations_per_cm": [1459, 1461, 2927, 3026, 3075], "bonded_neighbours_Å": {"N4": "Al121 1.93, Ga18 1.94, Ga16 1.94, Ga13 1.94", "Ga119": "N10 1.96, N5 1.98, N8 1.98", "Al121": "N4 1.93, C126 2.03, C122 2.03, C130 2.03", "C122": "H124 1.09, H123 1.10, H125 1.10, Al121 2.03"}, "bader_charges_e": {"N4": -1.85, "Ga119": 1.5, "Al121": 2.42, "C122": -0.69, "sum over the atoms from the gas": 0.28}, "gap_eV": {"r²SCAN+rVV10": 1.62, "HSE06-D3(BJ)": 2.4}, "dipole_e_Å": -0.05}, {"state": "the saddle", "is": "a saddle", "energy_eV": -2.86, "lengths_Å": {"Al121–N4": 1.93, "C122–Ga119": 2.38, "Al121–C122": 2.09}, "angles_deg": {"C122–Al121–N4": 109, "Al121–C122–Ga119": 116}, "imaginary_wavenumber_per_cm": 157, "stiff_vibrations_per_cm": [1421, 1431, 2974, 3126, 3171], "bonded_neighbours_Å": {"N4": "Al121 1.93, Ga13 1.94, Ga16 1.94, Ga18 1.95", "Ga119": "N10 1.97, N5 2.01, N8 2.01, C122 2.38", "Al121": "N4 1.93, C126 2.02, C130 2.02, C122 2.09", "C122": "H124 1.09, H123 1.09, H125 1.09, Al121 2.09, Ga119 2.38"}, "bader_charges_e": {"N4": -1.85, "Ga119": 1.5, "Al121": 2.42, "C122": -0.73, "sum over the atoms from the gas": 0.33}, "gap_eV": {"r²SCAN+rVV10": 1.6, "HSE06-D3(BJ)": 2.37}, "dipole_e_Å": -0.02}, {"state": "the path's end", "is": "a minimum", "energy_eV": -3.87, "lengths_Å": {"Al121–N4": 1.83, "C122–Ga119": 1.95, "Al121–C122": 3.82}, "stiff_vibrations_per_cm": [1451, 1454, 3038, 3122, 3123], "bonded_neighbours_Å": {"N4": "Al121 1.83, Ga13 1.93, Ga16 1.93, Ga18 1.97", "Ga119": "C122 1.95, N10 2.02, N8 2.09, N5 2.10", "Al121": "N4 1.83, C130 1.96, C126 1.96", "C122": "H124 1.09, H125 1.09, H123 1.09, Ga119 1.95"}, "bader_charges_e": {"N4": -1.92, "Ga119": 1.51, "Al121": 2.38, "C122": -0.4, "sum over the atoms from the gas": 0.47}, "gap_eV": {"r²SCAN+rVV10": 1.24, "HSE06-D3(BJ)": 1.98}, "dipole_e_Å": -0.16}]}, "structures": {"about": "Positions in Å of the reacting groups and the atoms that hold them, with the vacuum along +z. The slab is periodic in its plane, so two bonded atoms may be printed a cell apart. The minima and saddles are r²SCAN+rVV10's.", "the path's start": "N4 4.58 1.59 16.78; N5 1.90 3.28 16.71; N8 4.47 4.76 16.71; N10 1.90 6.24 16.74; Ga13 3.71 0.07 15.95; Ga16 6.34 1.59 15.95; Ga18 3.71 3.11 15.95; Ga119 2.76 4.76 17.71; Al121 4.58 1.59 18.71; C122 3.65 3.21 19.53; H123 2.60 3.16 19.19; H124 3.61 3.26 20.62; H125 4.21 4.09 19.19; C126 3.65 -0.02 19.53; H127 4.21 -0.90 19.19; H128 3.63 -0.07 20.62; H129 2.60 0.02 19.20; C130 6.45 1.60 19.53; H131 6.50 1.59 20.62; H132 6.93 0.67 19.19; H133 6.93 2.53 19.19", "the saddle": "N4 4.58 1.59 16.78; N5 1.90 3.28 16.70; N8 4.47 4.76 16.70; N10 1.91 6.23 16.76; Ga13 3.71 0.07 15.95; Ga16 6.33 1.59 15.95; Ga18 3.70 3.12 15.94; Ga119 2.76 4.75 17.76; Al121 4.60 1.57 18.71; C122 3.61 3.27 19.41; H123 2.67 3.01 18.94; H124 3.51 3.45 20.48; H125 4.32 3.96 18.94; C126 3.63 0.01 19.56; H127 4.16 -0.91 19.28; H128 3.63 0.02 20.66; H129 2.57 0.03 19.26; C130 6.43 1.63 19.56; H131 6.42 1.63 20.66; H132 6.97 0.71 19.28; H133 6.94 2.55 19.26", "the path's end": "N4 4.58 1.60 16.69; N5 1.91 3.27 16.76; N8 4.46 4.75 16.76; N10 1.90 6.23 16.75; Ga13 3.69 0.06 15.92; Ga16 6.35 1.60 15.92; Ga18 3.67 3.18 15.95; Ga119 2.73 4.81 17.93; Al121 4.58 1.60 18.52; C122 2.79 4.70 19.87; H123 2.29 3.80 20.22; H124 2.29 5.56 20.31; H125 3.83 4.69 20.22; C126 3.21 0.71 19.61; H127 3.43 -0.37 19.69; H128 3.25 1.07 20.65; H129 2.19 0.82 19.25; C130 6.03 2.36 19.61; H131 5.69 2.50 20.64; H132 6.86 1.64 19.69; H133 6.43 3.30 19.25"}, "notes_on_the_results": {"doubts": ["One of the potential's lowest adsorbed complexes reacted as DFT relaxed it, by this step or another, so there may be a way with no barrier, or a deeper well before the saddle."]}, "run_times": ["relaxations with the learned potential PET-MAD and D3(BJ) (120 atoms): 26 s on 8 vCPUs (Intel Xeon).", "search for the step's paths with the learned potential PET-MAD and D3(BJ) (133 atoms): 2,760 s on 16 vCPUs (Intel Xeon).", "r²SCAN+rVV10 relaxation in our DFT code, with the learned potential PET-MAD choosing the steps, 3 runs (120 to 133 atoms): 55 to 417 s each on 16 vCPUs (AMD EPYC, AMD EPYC 9755).", "r²SCAN+rVV10 single point in our DFT code, with a search for lower electronic states, 6 runs (120 to 133 atoms): 145 to 336 s each on 16 vCPUs (AMD EPYC, AMD EPYC 9755, Intel Xeon).", "r²SCAN+rVV10 relaxation of a molecule in our DFT code, with the learned potential PET-MAD choosing the steps (13 atoms): 23 s on 8 vCPUs (AMD EPYC).", "r²SCAN+rVV10 single point of a molecule in our DFT code, with a search for lower electronic states (13 atoms): 24 s on 8 vCPUs (AMD EPYC).", "r²SCAN+rVV10 search for saddles and their ends in our DFT code, with the learned potential PET-MAD choosing the steps (133 atoms): 1,112 s on 16 vCPUs (Intel Xeon).", "rev-vdW-DF2 single point of a molecule in our DFT code, with a search for lower electronic states (13 atoms): 16 s on 8 vCPUs (AMD EPYC).", "RPBE single point of a molecule in our DFT code, with a search for lower electronic states (13 atoms): 10 s on 8 vCPUs (AMD EPYC).", "HSE06-D3(BJ) single point of a molecule in our DFT code, with a search for lower electronic states (13 atoms): 24 s on 8 vCPUs (AMD EPYC).", "ωB97M-V single point of a molecule in our DFT code, with a search for lower electronic states (13 atoms): 51 s on 8 vCPUs (AMD EPYC).", "rev-vdW-DF2 single point in our DFT code, with a search for lower electronic states (120 atoms): 91 s on 16 vCPUs (AMD EPYC).", "RPBE single point in our DFT code, with a search for lower electronic states (120 atoms): 56 s on 16 vCPUs (AMD EPYC).", "HSE06-D3(BJ) single point in our DFT code, with a search for lower electronic states (120 atoms): 28 s on one H200.", "ωB97M-V single point in our DFT code, with a search for lower electronic states (120 atoms): 4,981 s on 16 vCPUs (AMD EPYC 9755).", "rev-vdW-DF2 single points on 3 structures in our DFT code, with a search for lower electronic states (133 atoms): 466 s on 16 vCPUs (AMD EPYC).", "RPBE single points on 3 structures in our DFT code, with a search for lower electronic states (133 atoms): 296 s on 16 vCPUs (Intel Xeon).", "HSE06-D3(BJ) single points on 3 structures in our DFT code, with a search for lower electronic states (133 atoms): 6,383 s on 16 vCPUs (Intel Xeon).", "ωB97M-V single points on 3 structures in our DFT code, with a search for lower electronic states (133 atoms): 8,789 s on 16 vCPUs (AMD EPYC).", "r²SCAN+rVV10 force constants by finite differences in our DFT code, 4 runs (120 to 133 atoms): 1,071 to 2,719 s each on 16 vCPUs (AMD EPYC, AMD EPYC 9755).", "r²SCAN+rVV10 force constants by finite differences in our DFT code (13 atoms): 178 s on 8 vCPUs (AMD EPYC)."]}